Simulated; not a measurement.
{"formula": "Sc4RhIn3", "space_group": "P4/mmm", "property": "magnetic ground state among collinear orders", "method": {"name": "r²SCAN", "program": "dft", "known_error": "On metals with no moment on V to Ni or in an f shell in our tests, it told rightly whether a magnet has a net moment or is an antiferromagnet in 4 of 7, gave moments to 7 of 18 that have no magnetic order, and made weak magnets' moments several times too large. Its competing phases and elements may have used one too. Put on one zero, their energies agreed within 0.13 meV per atom in nine of ten, but about one magnetic run in fifty ended in another state."}, "notes": ["The moments are spins alone, and a site's is that within a sphere whose radius is about 0.4 of its atom's shortest bond.", "A label such as Sc2 counts that element's sites, in the structure's order.", "r²SCAN can give a metal moments that are too large, or that the real one lacks, and can choose the wrong order."], "caution": "Some of these results are doubtful; see the notes after them.", "structure": {"cell": {"a": 3.186, "c": 16.49}, "sites": [["Sc", "2g", 0, 0, 0.0988], ["Sc", "2g", 0, 0, 0.3671], ["Rh", "1c", 0.5, 0.5, 0], ["In", "1d", 0.5, 0.5, 0.5], ["In", "2h", 0.5, 0.5, 0.2354]], "relaxed_in": "r²SCAN", "starting_structure": "a calculated one from the Alexandria database"}, "values": {"magnetic_order": "antiferromagnetic", "kind_of_order_is_decided_in_this_method": false, "net_moment_μB_per_formula_unit": 0.0, "site_moments_μB": {"Sc2": [0.39, -0.39]}, "list_of_orders": [{"order": "the ground state's order (spins opposed in none of the Sc2–Sc2 pairs at 3.19 Å, all at 4.38 Å and none at 12.05 Å)", "energy_meV_per_magnetic_atom": -2.2}, {"order": "spins opposed in none of the Sc2–Sc2 pairs at 3.19 Å, all at 4.38 Å and all at 12.05 Å", "energy_meV_per_magnetic_atom": -0.6}, {"order": "parallel spins", "energy_meV_per_magnetic_atom": 0}, {"order": "spins opposed in none of the Sc2–Sc2 pairs at 3.19 Å, none at 4.38 Å and all at 12.05 Å", "energy_meV_per_magnetic_atom": 0.5}]}, "ground_state": {"method": "r²SCAN", "program": "dft", "energy_above_hull_meV_per_atom": 17}, "notes_on_the_results": {"notes": ["By their coarse meshes of k-points, the list's energies can be several meV off.", "The magnetic order is undecided, since the lowest states are too close to rank with confidence. One of them has a net moment of 1.0 μB per formula unit, and the values are for another. Spins are parallel out to 3.19 Å, and opposed in all of the Sc2–Sc2 pairs at 4.38 Å and in none at 4.51 Å. The spins form (001) layers 4.4 to 12.1 Å apart, two up and two down.", "This is the lowest state found from 13 collinear starts. The list's distances and energies, per magnetic atom, are from rougher runs with fewer k-points, on the structure relaxed from parallel spins. With the two compared states relaxed and with the full k-points, this state lies 2.6 meV per magnetic atom below parallel spins. The list leaves out further states, from +20 up. The atoms that count as magnetic here are half of the Sc."]}}